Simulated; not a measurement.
{"formula": "Rb3Ba2NpS6", "space_group": "C2/m", "property": "band gap", "method": {"name": "HSE06, without phonons or spin–orbit coupling", "program": "dft", "known_error": "We have no test on such magnets, and in our tests on four magnetic dioxides of actinides HSE06 missed the measured gap by 0.3 eV on average."}, "notes": ["Whether the gap is direct is judged in the zone of the magnetic cell, which is twice as large as the crystal's primitive cell and folds its bands.", "Spin–orbit coupling, which is left out, splits a partly filled f shell, and may change this gap markedly.", "The remaining notes are on the crystal's structure and ground state.", "A partly filled 5f shell has several states in r²SCAN, and a calculation can end in one that is up to 0.1 eV per atom above the lowest, with another gap and another ranking of the magnetic orders.", "The ground state's moments on neptunium are the spins alone, without the orbital moments that spin–orbit coupling brings. The real moments on neptunium, and their order, may be quite different, or they may vanish.", "r²SCAN puts the filled 5f levels of neptunium too high and the empty ones too low, so the real gap may be much wider than r²SCAN's.", "r²SCAN+rVV10 can choose the wrong magnetic order, or give one to a crystal that really has none."], "caution": "The crystal's structure or ground state is in some doubt; see the notes after the results.", "values": {"band_gap_eV": 1.8, "gap_type": "indirect", "least_direct_gap_eV": 1.88, "band_gap_with_spin_orbit_eV": null}, "structure": {"cell": {"a": 7.627, "b": 13.172, "c": 7.959, "beta": 108.77}, "sites": [["Rb", "2a", 0, 0, 0], ["Rb", "4g", 0, 0.3272, 0], ["Ba", "4h", 0, 0.1665, 0.5], ["Np", "2d", 0, 0.5, 0.5], ["S", "4i", 0.2851, 0, 0.7025], ["S", "8j", 0.2115, 0.3565, 0.7032]], "relaxed_in": "r²SCAN+rVV10", "starting_structure": "a calculated one from the Alexandria database"}, "ground_state": {"method": "r²SCAN+rVV10", "program": "dft", "energy_above_hull_meV_per_atom": 17, "band_gap_eV": 0.74, "band_gap_with_spin_orbit_eV": 0.75, "magnetic_order": "antiferromagnetic", "kind_of_order_is_decided_in_this_method": false}, "notes_on_the_results": {"notes": ["HSE06 with spin–orbit coupling isn't set up here for magnets. The change that the coupling makes in r²SCAN+rVV10 would leave a gap of 1.81 eV, but what it does to this partly filled shell there needn't hold in HSE06.", "The remaining notes are on the crystal's structure and ground state.", "The magnetic order is undecided, since the lowest states are too close to rank with confidence. The spins lie 7.6 Å or more apart and hardly couple, so they would be paramagnetic at all but the lowest temperatures.", "The gap depends on the order: in r²SCAN+rVV10 and on the same k-points, another state, with a net moment of 2.0 μB per formula unit, has a gap that is 0.07 eV narrower."]}, "run_times": {"this_property": ["HSE06 single point with band energies, 2 runs (24 atoms, 12 k-points, bands at 8 k-points, spin-polarised): 24 to 32 min each on 32 vCPUs (Intel Xeon).", "PBEsol+U single point, 2 runs (24 atoms, 4 k-points, spin-polarised): 42 to 52 s each on 4 vCPUs (Intel Xeon).", "PBEsol+U search for the lowest filling of the orbitals (24 atoms, 4 k-points, spin-polarised, light settings): 12 min on 4 vCPUs (Intel Xeon).", "Together these used 31 vCPU-hours."]}}